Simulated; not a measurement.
{"series": "Be on Si's site in 3C-SiC, at each charge, as a scatterer of heat", "what_changes": "the charge", "about": "These values are gathered from the members' own records, and the series may have further members that aren't given here. A pair of members is compared in the methods that have both. The methods disagree on it if two put it in opposite orders, each by more than any stated margin, and it's otherwise too close to tell if one is within that margin. Signs are counted likewise. A percentage is null where the mean size is within the margin. Agreement between methods doesn't show that they're right.", "quantities": [{"quantity": "the thermal resistivity that 1e20 defects per cm³ add at 300 K, in m K/kW", "methods_and_checks": ["Each value is from VASP's force constants in that method, our T-matrix for one defect, and phono3py's Boltzmann equation, with our own sum over the three lowest branches. HSE06 and PBEsol take part of their force constants from r²SCAN, so the three aren't independent. Scattering by free carriers is left out, and for dopants that give them the measured added resistivity is typically four times r²SCAN's. For other impurities r²SCAN's is typically off by a factor of 1.6, either way. Both missed our pass mark of 1.5. Defects nearly always lower the conductivity, so the tally of signs says little here."], "members": [{"member": "a charge of −1", "r²SCAN": 1.67, "HSE06": 1.65}, {"member": "a charge of −2", "r²SCAN": 0.624, "HSE06": 0.633, "PBEsol": 0.681}], "agreement": {"all methods": {"on_each_member's_sign": {"agree": 2, "disagree": 0}, "on_each_pair's_order": {"agree": 1, "disagree": 0}}, "HSE06 against r²SCAN": {"on_each_member's_sign": {"agree": 2, "disagree": 0}, "on_each_pair's_order": {"agree": 1, "disagree": 0}, "mean_difference": -0.0055, "mean_absolute_difference_as_percent_of_the_mean_size": 1.3, "mean_absolute_difference_in_changes_between_members_as_percent_of_their_mean_size": 2.8}}}, {"quantity": "the fall in the conductivity, as a mean over directions, at 300 K with 1e20 defects per cm³, in per cent", "methods_and_checks": ["Each value is from VASP's force constants in that method, our T-matrix for one defect, and phono3py's Boltzmann equation, with our own sum over the three lowest branches. HSE06 and PBEsol take part of their force constants from r²SCAN, so the three aren't independent. Scattering by free carriers is left out, and for dopants that give them the measured added resistivity is typically four times r²SCAN's. For other impurities r²SCAN's is typically off by a factor of 1.6, either way. Both missed our pass mark of 1.5. Defects nearly always lower the conductivity, so the tally of signs says little here."], "members": [{"member": "a charge of −1", "r²SCAN": 44.4, "HSE06": 46.0}, {"member": "a charge of −2", "r²SCAN": 22.9, "HSE06": 24.6, "PBEsol": 24.0}], "agreement": {"margin": 1.0, "all methods": {"on_each_member's_sign": {"agree": 2, "disagree": 0}, "on_each_pair's_order": {"agree": 1, "disagree": 0}}, "HSE06 against r²SCAN": {"on_each_member's_sign": {"agree": 2, "disagree": 0}, "on_each_pair's_order": {"agree": 1, "disagree": 0}, "mean_difference": 1.65, "mean_absolute_difference_as_percent_of_the_mean_size": 4.9, "mean_absolute_difference_in_changes_between_members_as_percent_of_their_mean_size": 0.5}}}, {"quantity": "the guest's mean stiffness against being moved alone, as a change in per cent from that of the atom that it replaces", "methods_and_checks": ["Each value is from VASP's force constants in that method, our T-matrix for one defect, and phono3py's Boltzmann equation, with our own sum over the three lowest branches. HSE06 and PBEsol take part of their force constants from r²SCAN, so the three aren't independent. Scattering by free carriers is left out, and for dopants that give them the measured added resistivity is typically four times r²SCAN's. For other impurities r²SCAN's is typically off by a factor of 1.6, either way. Both missed our pass mark of 1.5."], "members": [{"member": "a charge of −1", "r²SCAN": -61.0, "HSE06": -59.0}, {"member": "a charge of −2", "r²SCAN": -61.0, "HSE06": -60.0, "PBEsol": -59.0}], "agreement": {"margin": 2.0, "all methods": {"on_each_member's_sign": {"agree": 2, "disagree": 0}, "on_each_pair's_order": {"agree": 0, "disagree": 0, "too_close_to_tell": 1}}, "HSE06 against r²SCAN": {"on_each_member's_sign": {"agree": 2, "disagree": 0}, "on_each_pair's_order": {"agree": 0, "disagree": 0, "too_close_to_tell": 1}, "mean_difference": 1.5, "mean_absolute_difference_as_percent_of_the_mean_size": 2.5, "mean_absolute_difference_in_changes_between_members_as_percent_of_their_mean_size": null}}}]}